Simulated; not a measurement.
{"formula": "Ag2CdGeS4", "space_group": "Pmn2_1", "property": "Seebeck coefficient against doping and temperature", "of": {"carriers": "holes"}, "method": {"name": "Boltzmann equation at a constant relaxation time, on r²SCAN's bands with spin–orbit coupling", "program": "The DFT code and BoltzTraP2 26.3.1"}, "notes": ["BoltzTraP2 interpolated the bands from 117 k-points that symmetry leaves distinct, and misses further points near the edges by about 1 meV.", "Each mass is that of one parabolic band with as many holes and the same conductivity or Seebeck coefficient.", "The values without an axis are for grains of all orientations side by side.", "While one sign of carrier conducts, the coefficient depends on how the relaxation time changes with energy, and not on its length. The second set of values has scattering in proportion to the density of states, which in doped crystals missed measurements by more, nearly always falling short, and sometimes had the wrong sign.", "The highest power factor is sought among the dopings of 10¹⁷ to 10²¹ per cm³ that give the coefficient the carriers' own sign, and leave the Fermi level within 0.5 eV of the gap.", "Doping only moves the Fermi level in the static crystal's bands, which is crude at 10²¹ per cm³. Phonon drag and polarons are left out, and whether the crystal can be so doped or so heated isn't calculated.", "The remaining notes are on the crystal's structure and ground state.", "r²SCAN puts Cu's and Ag's filled d levels too high, so such a compound's gap is typically 0.6 to 1.1 eV too narrow, and can close."], "caution": "Some of these results are doubtful; see the notes after them.", "structure": {"cell": {"a": 7.79, "b": 7.096, "c": 6.656}, "sites": [["Ag", "4b", 0.242, 0.1725, 0], ["Cd", "2a", 0, 0.3583, 0.4812], ["Ge", "2a", 0, 0.6734, 0.9847], ["S", "2a", 0, 0.3809, 0.8657], ["S", "2a", 0, 0.68, 0.319], ["S", "4b", 0.2317, 0.8308, 0.8778]], "relaxed_in": "r²SCAN", "starting_structure": "a calculated one from the Materials Project"}, "values": {"net_doping_per_cm3": [1e+18, 1e+19, 1e+20, 1e+21], "seebeck_coefficient_microvolt_per_K": {"300 K": [536, 342, 174, 65], "600 K": [663, 465, 275, 117], "900 K": [679, 527, 332, 154]}, "seebeck_coefficient_with_scattering_by_density_of_states_microvolt_per_K": {"300 K": [443, 249, 88, 22], "600 K": [564, 367, 181, 53], "900 K": [-86, 424, 245, 85]}, "seebeck_coefficient_by_axis_microvolt_per_K": {"a": {"300 K": [528, 333, 168, 65], "600 K": [658, 460, 271, 116], "900 K": [696, 522, 327, 148]}, "b": {"300 K": [561, 366, 188, 63], "600 K": [671, 473, 280, 116], "900 K": [642, 532, 337, 158]}, "c": {"300 K": [555, 360, 187, 67], "600 K": [676, 478, 286, 124], "900 K": [652, 543, 349, 172]}}, "conductivity_over_relaxation_time_1e18_per_ohm_m_s": {"300 K": [0.03, 0.29, 2.6, 19], "600 K": [0.022, 0.22, 2.1, 17], "900 K": [0.019, 0.18, 1.8, 15]}, "conductivity_over_relaxation_time_by_axis_1e18_per_ohm_m_s": {"a": {"300 K": [0.065, 0.63, 5.5, 37], "600 K": [0.046, 0.46, 4.3, 34], "900 K": [0.037, 0.36, 3.5, 29]}, "b": {"300 K": [0.012, 0.12, 1.2, 9.2], "600 K": [0.011, 0.1, 1.0, 8.3], "900 K": [0.0092, 0.087, 0.85, 7.3]}, "c": {"300 K": [0.012, 0.12, 1.2, 9.7], "600 K": [0.011, 0.11, 1.0, 8.7], "900 K": [0.0096, 0.09, 0.89, 7.9]}}, "undoped_seebeck_coefficient_microvolt_per_K": {"600 K": -658, "900 K": -456}, "undoped_seebeck_coefficient_with_scattering_by_density_of_states_microvolt_per_K": {"600 K": -891, "900 K": -586}, "undoped_seebeck_coefficient_by_axis_microvolt_per_K": {"a": {"600 K": -436, "900 K": -314}, "b": {"600 K": -800, "900 K": -548}, "c": {"600 K": -806, "900 K": -545}}, "undoped_conductivity_over_relaxation_time_1e18_per_ohm_m_s": {"600 K": 0.00015, "900 K": 0.0094}, "undoped_conductivity_over_relaxation_time_by_axis_1e18_per_ohm_m_s": {"a": {"600 K": 0.00018, "900 K": 0.011}, "b": {"600 K": 0.00013, "900 K": 0.0084}, "c": {"600 K": 0.00014, "900 K": 0.0088}}, "undoped_carriers_of_each_sign_per_cm3": {"600 K": 940000000000000.0, "900 K": 6.4e+16}, "fermi_level_below_the_valence_band_top_eV": {"300 K": [-0.09, -0.03, 0.04, 0.17], "600 K": [-0.26, -0.14, -0.02, 0.15], "900 K": [-0.46, -0.28, -0.1, 0.12]}, "conductivity_mass_in_electron_masses": {"300 K": [0.94, 0.96, 1.1, 1.5], "600 K": [1.3, 1.3, 1.3, 1.7], "900 K": [1.6, 1.6, 1.6, 1.9]}, "seebeck_mass_in_electron_masses": {"300 K": [1.4, 1.4, 1.6, 2.2], "600 K": [1.9, 1.9, 1.9, 2.2], "900 K": [2.0, 2.0, 2.0, 2.1]}, "highest_power_factor_over_relaxation_time_1e10_W_per_m_K2_s": {"300 K": 9.2, "600 K": 24, "900 K": 35}, "doping_at_that_power_factor_per_cm3": {"300 K": 3e+20, "600 K": 6e+20, "900 K": 8e+20}, "seebeck_coefficient_at_that_power_factor_microvolt_per_K": {"300 K": 111, "600 K": 145, "900 K": 167}, "gap_of_these_bands_eV": 1.07}, "ground_state": {"method": "r²SCAN", "program": "dft", "energy_above_hull_meV_per_atom": 0, "magnetic_order": "none"}, "notes_on_the_results": {"notes": ["The undoped crystal's own electrons and holes change the coefficient by 10 μV/K or more up to 10¹⁸ per cm³ at 900 K, and the second set's often at heavier doping and lower temperature too. Those values hang on the gap, and on giving electrons and holes the same relaxation time. r²SCAN usually makes a gap too narrow. HSE06 gives these bands a gap of 1.75 eV.", "The bands have a gap of 1.07 eV, against a gap of 1.08 eV without spin–orbit coupling.", "Within 0.3 eV of their top, the valence bands have maxima at Γ (one valley), at Γ (one valley, 0.05 eV lower) and at Γ (one valley, 0.25 eV lower).", "The undoped values hang on the gap, and the coefficient above all on the assumption that electrons and holes have the same relaxation time. At 600 and 900 K they hold only for a perfect crystal, since a real one's defects can outnumber so few carriers. At 600 K the coefficient can be tens of μV/K off, since the sums count no state over 18 kT from the Fermi level. At 300 K the gap is too wide for the sums to give them."], "on_the_method": {"known_error": "In our only tests with gaps over 1 eV in r²SCAN, on three oxides and TiCoSb, whose gaps reach 2.2 eV, it fell short of all 14 measured coefficients, typically by a third."}}, "run_times": {"this_property": ["r²SCAN+SOC single point with band energies, 4 runs (16 atoms, 36 k-points): from 28 s (bands at 4 k-points) to 84 s (bands at 67 k-points) on 16 vCPUs (AMD EPYC), summing to 3.7 min.", "BoltzTraP2, band interpolation and Boltzmann transport (16 atoms, 20 bands, 117 irreducible k-points): 9 s on 4 vCPUs (AMD EPYC).", "BoltzTraP2, band interpolation and search for valleys (16 atoms, 20 bands, 117 irreducible k-points): 6 s on 4 vCPUs (AMD EPYC).", "Together these used 60 vCPU-minutes."]}}